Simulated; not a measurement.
{"formula": "KAlF4", "space_group": "P4/mmm", "property": "elastic stiffness", "method": {"name": "r²SCAN, from the stresses under strains of about 1% with the atoms relaxed, at 0 K", "program": "dft", "known_error": "In our tests of r²SCAN on semiconductors and insulators without moments, the bulk modulus was typically 6% from the measured one (167 crystals), and the shear modulus 4%, mostly too high (57)."}, "notes": ["The constants are the independent ones, in Voigt's notation, with x along a and y in the plane of a and b.", "The first three moduli are a polycrystal's, as Hill's means of Reuss's and Voigt's bounds, and they give the sound speeds and the Debye temperature. The hydrostatic bulk modulus is a single crystal's, in the limit of zero pressure. The minimum conductivity is Cahill's estimate of what vibrations alone would carry in the same solid fully disordered, at high temperature, and isn't the crystal's.", "An elastically stable crystal can still have unstable vibrations.", "The remaining notes are on the crystal's structure and ground state.", "A real form can lie above another if it is made at high pressure or temperature. DFT can also misrank two forms, as r²SCAN puts rutile above anatase, and hcp Co above bcc.", "The gap of a halide in r²SCAN is typically 25 to 35% too narrow, by our tests."], "caution": "Some of these results are doubtful; see the notes after them.", "values": {"bulk_modulus_GPa": 66.9, "shear_modulus_GPa": 21.9, "young_modulus_GPa": 59.2, "poisson_ratio": 0.35, "elastically_stable": true, "elastic_constants_GPa": {"C11": 186, "C12": 22.0, "C13": 24.1, "C33": 108, "C44": 3.5, "C66": 35.5}, "density_g_per_cm3": 2.92, "hydrostatic_bulk_modulus_GPa": 64.9, "bulk_modulus_bounds_GPa": [64.9, 68.8], "shear_modulus_bounds_GPa": [8.0, 35.8], "universal_anisotropy_index": 17, "bulk_over_shear_modulus": 3.06, "young_moduli_along_x_y_z_GPa": [179, 179, 102], "linear_compressibilities_along_x_y_z_per_TPa": [3.94, 3.94, 7.53], "longitudinal_sound_speed_km_per_s": 5.73, "transverse_sound_speed_km_per_s": 2.74, "mean_sound_speed_km_per_s": 3.08, "debye_temperature_K": 385, "minimum_lattice_thermal_conductivity_W_per_m_K": 1.1}, "structure": {"cell": {"a": 3.619, "c": 6.165}, "sites": [["K", "1a", 0, 0, 0], ["Al", "1d", 0.5, 0.5, 0.5], ["F", "2e", 0, 0.5, 0.5], ["F", "2h", 0.5, 0.5, 0.213]], "relaxed_in": "r²SCAN", "starting_structure": "a calculated one from the Materials Project"}, "ground_state": {"method": "r²SCAN", "program": "dft", "energy_above_hull_meV_per_atom": 15, "magnetic_order": "none"}, "notes_on_the_results": {"notes": ["The crystal is so anisotropic that its polycrystal's shear modulus, and what follows from that, is only a rough guide.", "The remaining notes are on the crystal's structure and ground state.", "The crystal lies 15 meV per atom above another structure of this formula, a measured one (COD 1000208) in space group P2_1/m."]}, "run_times": {"this_property": ["r²SCAN relaxation in a fixed cell for the elastic constants, 5 runs (6 atoms, 216 k-points): from 5 s (1 step) to 13 s (3 steps) on 4 vCPUs (Intel Xeon), summing to 43 s."]}}